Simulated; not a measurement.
{"formula": "TiPtSn", "space_group": "F-43m", "property": "dielectric response", "method": {"name": "r²SCAN perturbation theory, at 0 K", "program": "dft", "known_error": "In our tests against measurements, in r²SCAN, electronic permittivities over 5, in transition metals' compounds, were typically 16% too high (12 crystals), and static ones from 20 to 40 were 16% off (20, mostly measured at room temperature)."}, "notes": ["In our tests on crystals that have gaps under 1.5 eV and no Pb or Bi, the electronic permittivity was up to 40% off.", "The indices and the reflectance, at normal incidence, hold well below the gap and above the vibrations, and the polarisability is by Clausius and Mossotti's relation.", "The listed frequencies are harmonic, at Γ and transverse, with each degenerate set given once. Stability away from Γ wasn't calculated.", "The static permittivity is for a cell that keeps its shape, so it leaves out any part from a piezoelectric strain.", "The values leave out spin–orbit coupling.", "The remaining notes are on the crystal's structure and ground state.", "In an intermetallic compound, boride, carbide or silicide of a transition metal, the gap in r²SCAN can be too wide as well as too narrow.", "With spin–orbit coupling a gap in r²SCAN is usually too narrow, so it needn't be nearer the real one than the gap without."], "caution": "Some of these results are doubtful; see the notes after them.", "structure": {"cell": {"a": 6.188}, "sites": [["Ti", "4a", 0, 0, 0], ["Pt", "4c", 0.25, 0.25, 0.25], ["Sn", "4b", 0.5, 0.5, 0.5]], "relaxed_in": "r²SCAN", "starting_structure": "a measured one from the Crystallography Open Database"}, "values": {"static_permittivity": 23.9, "electronic_permittivity": 18.2, "ionic_permittivity": 5.71, "refractive_index": 4.27, "principal_refractive_indices": [4.268, 4.268, 4.268], "birefringence": 0.0, "reflectance_below_the_gap": 0.385, "electronic_polarisability_Å3_per_formula_unit": 12.0, "static_permittivity_tensor": [[23.9, 0, 0], [0, 23.9, 0], [0, 0, 23.9]], "electronic_permittivity_tensor": [[18.2, 0, 0], [0, 18.2, 0], [0, 0, 18.2]], "born_charges_e": [{"site": "Ti", "mean": 2.78}, {"site": "Pt", "mean": -4.39}, {"site": "Sn", "mean": 1.61}], "infrared_active_frequencies_cm-1": [182, 217], "permittivity_that_each_adds": [2.5, 3.21], "other_optical_frequencies_cm-1": [], "highest_polar_longitudinal_frequency_cm-1": 239}, "ground_state": {"method": "r²SCAN", "program": "dft", "energy_above_hull_meV_per_atom": 0, "magnetic_order": "none"}, "notes_on_the_results": {"notes": ["The k-mesh may be coarse for the vibrations. It wasn't refined further, since a small error in their forces would change the static permittivity by under 4%.", "Of the 5.71 that the ions add to the mean permittivity, 3.21 comes from the vibration at 217 cm⁻¹ (kinetic energy 87% Ti) and 2.50 from that at 182 cm⁻¹ (62% Sn and 38% Pt). The polar vibrations' mean frequency, weighted by what each adds and taken over inverse squares, is 199 cm⁻¹.", "The lowest optical vibration's kinetic energy is 62% Sn and 38% Pt, and the highest one's 87% Ti."]}, "run_times": {"this_property": ["r²SCAN DFPT Γ-point phonons, permittivity and Born charges with their ground state (3 atoms, 6×6×6 k-mesh, 6×6×6 k-mesh for the density and further k-points of its own for the field's response): 13 s on 4 vCPUs (AMD EPYC)."]}}